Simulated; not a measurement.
{"formula": "SrLa3O4Se3", "space_group": "Amm2", "property": "surface energy and work function", "of": {"face": "(0 1 3)", "terminations": ["2 O, with Se at 0.52 Å beneath it as cut", "2 O, with 2 Se at 0.68 Å beneath it as cut"]}, "method": {"name": "r²SCAN on a slab", "program": "dft", "known_error": "In our r²SCAN tests, work functions were 0.2 eV too low on average and up to 0.7 (37 faces of 16 crystals), and five elements' mean surface energies within 21% of measurement; compounds' are untested."}, "notes": ["The surface stress is rough: in our test on one face of a metal, it went from 0.8 to 1.9 N/m with the mesh and the thickness.", "The cut breaks 7.8 La–Se (3.33 to 3.50 Å), 3.9 La–O (2.38 to 2.42 Å), 1.3 Sr–O (2.45 Å) and 1.3 Sr–Se (3.30 Å) bonds per nm², for the two new faces together.", "The slab's two sides differ, so its energy and stress are their means, and any pair of numbers is in the order of the terminations.", "The slab is bare and stoichiometric. A learned potential (PET-OMat) chose its cut and starting positions, from which r²SCAN relaxed it, with its middle held. A reconstruction may have been missed, and no other thickness was tried."], "caution": "Some of these results are doubtful; see the notes after them.", "values": {"mean_surface_energy_J_per_m2": 0.59, "work_function_eV": [4.17, 4.51], "mean_tensile_surface_stress_averaged_over_directions_N_per_m": 0.9, "outer_atoms_move_out_from_slab_middle_A": [{"O": -0.12}, {"O": -0.09}]}, "structure": {"cell": {"a": 8.19, "b": 4.213, "c": 13.794}, "sites": [["Sr", "2a", 0, 0, 0], ["La", "2b", 0.5, 0, 0.0099], ["La", "4c", 0.2407, 0, 0.673], ["O", "2a", 0, 0, 0.5911], ["O", "2b", 0.5, 0, 0.5967], ["O", "4c", 0.2567, 0, 0.0932], ["Se", "2a", 0, 0, 0.316], ["Se", "4c", 0.3228, 0, 0.3537]], "relaxed_in": "r²SCAN", "starting_structure": "a calculated one, made by putting other elements into a structure from the Materials Project or the Crystallography Open Database and relaxing it with the learned potential PET-OMat", "slab": {"atoms": 44, "thickness_A": 12.4, "surface_cell": {"a": 8.19, "b": 9.35, "gamma": 90.0}}}, "ground_state": {"method": "r²SCAN", "program": "dft", "energy_above_hull_meV_per_atom": 46, "magnetic_order": "none"}, "notes_on_the_results": {"notes": ["The final run leaves forces of up to 0.21 eV/Å, so the slab isn't fully relaxed."]}, "run_times": {"this_property": ["The learned potential PET-OMat, first guess at the structure, which DFT may not use (11 atoms): 8 s on 4 vCPUs (AMD EPYC).", "The learned potential PET-OMat, screening and relaxations of candidate slabs, 3 runs (at most 112 atoms): from 44 s (1 face) to 6.9 min (13 faces) on 16 vCPUs, summing to 8.4 min.", "r²SCAN relaxation in a fixed cell, 3 runs (cell with vacuum): from 77 s (44 atoms, 27 k-points, 7 steps) to 93 s (44 atoms, 20 k-points, 6 steps) on 16 vCPUs (AMD EPYC), summing to 4.2 min.", "r²SCAN single point, 6 runs: from 30 s (11 atoms, 882 k-points) to 4.5 min (44 atoms, 52 k-points, cell with vacuum) on 16 vCPUs, summing to 9.9 min.", "r²SCAN single point with band energies (44 atoms, 52 k-points, bands at 21 k-points, cell with vacuum): 2.0 min on 16 vCPUs (AMD EPYC).", "Together these used 6.6 vCPU-hours.", "These runs were for 3 cuts of its faces together."]}}